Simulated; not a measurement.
{"formula": "La2Ir3AuGa4", "space_group": "P-4m2", "property": "electric field gradients and quadrupole couplings", "method": {"name": "r²SCAN", "program": "dft", "known_error": "These runs use's own PAW data, which differ from the ground state's."}, "notes": ["The gradients are for atoms at rest. Vzz is the tensor's principal value of largest size. A coupling is the size of eQVzz/h, for the isotope's tabulated quadrupole moment Q (Stone, IAEA, INDC(NDS)-0833, 2021). A site's number counts its element's sites in the structure's order.", "Spin–orbit coupling is left out, which can move the gradients at and beside Ir and Au. In our tests it moved some heavy elements' by next to nothing, and Bi's in Bi₂Se₃ by over half."], "caution": "Some of these results are doubtful; see the notes after them.", "values": {"sites": {"La": {"Vzz_1e21_V_per_m2": 5.99, "asymmetry": 0.44, "isotope": "139La", "quadrupole_coupling_size_MHz": 29.8, "highest_NQR_line_MHz": 6.27}, "Ir1": {"Vzz_1e21_V_per_m2": -5.23, "asymmetry": 0.0, "isotope": "191Ir", "quadrupole_coupling_size_MHz": 103, "highest_NQR_line_MHz": 51.6}, "Ir2": {"Vzz_1e21_V_per_m2": -14.8, "asymmetry": 0.0, "isotope": "191Ir", "quadrupole_coupling_size_MHz": 292, "highest_NQR_line_MHz": 146}, "Au": {"Vzz_1e21_V_per_m2": 12.6, "asymmetry": 0.0, "Vzz_axis": "along c", "isotope": "197Au", "quadrupole_coupling_size_MHz": 167, "highest_NQR_line_MHz": 83.3}, "Ga1": {"Vzz_1e21_V_per_m2": -2.98, "asymmetry": 0.0, "isotope": "69Ga", "quadrupole_coupling_size_MHz": 12.3, "highest_NQR_line_MHz": 6.15}, "Ga2": {"Vzz_1e21_V_per_m2": -3.0, "asymmetry": 0.0, "isotope": "69Ga", "quadrupole_coupling_size_MHz": 12.4, "highest_NQR_line_MHz": 6.21}, "Ga3": {"Vzz_1e21_V_per_m2": 5.66, "asymmetry": 0.95, "isotope": "69Ga", "quadrupole_coupling_size_MHz": 23.4, "highest_NQR_line_MHz": 13.3}}}, "structure": {"cell": {"a": 4.246, "c": 10.695}, "sites": [["La", "2g", 0, 0.5, 0.2573], ["Ir", "1a", 0, 0, 0], ["Ir", "2g", 0, 0.5, 0.6314], ["Au", "1b", 0.5, 0.5, 0], ["Ga", "1c", 0.5, 0.5, 0.5], ["Ga", "1d", 0, 0, 0.5], ["Ga", "2g", 0, 0.5, 0.866]], "relaxed_in": "r²SCAN", "starting_structure": "a calculated one from the Alexandria database"}, "ground_state": {"method": "r²SCAN", "program": "dft", "energy_above_hull_meV_per_atom": 56, "magnetic_order": "none"}, "notes_on_the_results": {"notes": ["By Löwdin's projections in the DFT code, Au's d orbitals hold 9.52 electrons, and dxy + dx²−y² − (dxz + dyz)/2 − dz² is −0.02, with z along the axis of Vzz. These counts move charge from anions to cations, so they compare only between sites with like neighbours, and to about 0.03 electron. A positive imbalance makes Vzz more positive, but uneven p orbitals, which aren't counted, often outweigh it.", "The gradient at Au is less sure than the known error says. Those of linear gold(I) were 11 to 38% too small, and those of square-planar gold(III) up to 1.9 mm/s off, most of all where the measured one is near zero.", "The gradient at Ir1 and Ir2 is less sure than the known error says.", "At La, Ir1, Ir2, Ga1, Ga2 and Ga3, a coarser mesh of k-points may change the gradient by up to a quarter, or by 0.04 × 10²¹ V/m² where it is small.", "Where the asymmetry is near 1, Vzz's sign and axis say little."]}, "run_times": {"this_property": ["r²SCAN single point with electric field gradients (10 atoms, 2,000 k-points): 5.0 min on 4 vCPUs (Intel Xeon).", "r²SCAN single point with electric field gradients on a coarser k-mesh as a check (10 atoms, 968 k-points): 62 s on 4 vCPUs (Intel Xeon).", "r²SCAN single point (10 atoms, 432 k-points): 40 s on 4 vCPUs (AMD EPYC).", "Together these used 27 vCPU-minutes."]}}